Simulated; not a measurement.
{"formula": "Mo2BC", "space_group": "Cmcm", "property": "cell", "units": {"volume": "Å³ per atom", "a": "Å", "b": "Å", "c": "Å"}, "notes": ["A calculated cell leaves out zero-point and thermal expansion, unless its method names them.", "The starting structure is a calculated one from the Materials Project, with 8 atoms in the primitive cell.", "A method without structure_from relaxed the crystal itself. Its time sums all of its runs on this crystal, with any search of magnetic orders. A method with structure_from starts from that ground state, whose runs its time leaves out, and so does one with relaxed_again_from, which then relaxes the crystal by its own method. Runs on elements and free atoms, which many crystals share, are mostly left out too. Machines differ, so like runs' times can differ severalfold. K-points are counted before symmetry."], "calculated": {"the local density approximation": [{"method": "LDA", "program": "our DFT code", "values": {"volume": 10.01, "a": 3.062, "b": 17.273, "c": 3.029}, "vCPU_hours": 0.17, "longest_run": "Our DFT code, LDA single point (16 atoms, 192 k-points, spin-polarised, light settings): 12 s on 4 vCPUs (AMD EPYC)"}], "GGAs": [{"method": "AM05", "program": "VASP 6.6.1", "values": {"volume": 10.12, "a": 3.071, "b": 17.31, "c": 3.047}}, {"method": "BLYP", "program": "our DFT code", "values": {"volume": 10.83, "a": 3.148, "b": 17.771, "c": 3.096}, "vCPU_hours": 0.23, "longest_run": "Our DFT code, BLYP single point (8 atoms, 384 k-points, spin-polarised, light settings): 14 s on 4 vCPUs (AMD EPYC)"}, {"method": "PBE", "program": "our DFT code", "values": {"volume": 10.42, "a": 3.105, "b": 17.49, "c": 3.069}, "vCPU_hours": 0.22, "longest_run": "Our DFT code, PBE single point (16 atoms, 192 k-points, spin-polarised, light settings): 18 s on 4 vCPUs (AMD EPYC)"}, {"method": "PBEsol", "program": "our DFT code", "values": {"volume": 10.17, "a": 3.079, "b": 17.349, "c": 3.047}, "vCPU_hours": 0.2, "longest_run": "Our DFT code, PBEsol single point (16 atoms, 192 k-points, spin-polarised, light settings): 13 s on 4 vCPUs (AMD EPYC)"}, {"method": "revPBE", "program": "our DFT code", "values": {"volume": 10.51, "a": 3.115, "b": 17.537, "c": 3.079}, "vCPU_hours": 0.2, "longest_run": "Our DFT code, revPBE single point (16 atoms, 192 k-points, spin-polarised, light settings): 13 s on 4 vCPUs (AMD EPYC)"}, {"method": "RPBE", "program": "our DFT code", "values": {"volume": 10.55, "a": 3.119, "b": 17.555, "c": 3.082}, "vCPU_hours": 0.21, "longest_run": "Our DFT code, RPBE single point (16 atoms, 192 k-points, spin-polarised, light settings): 14 s on 4 vCPUs (AMD EPYC)"}], "GGAs with dispersion forces": [{"method": "BEEF-vdW", "program": "VASP 6.6.1", "values": {"volume": 10.44, "a": 3.108, "b": 17.489, "c": 3.073}}, {"method": "optB86b-vdW", "program": "VASP 6.6.1", "values": {"volume": 10.34, "a": 3.095, "b": 17.454, "c": 3.064}}, {"method": "optB88-vdW", "program": "VASP 6.6.1", "values": {"volume": 10.49, "a": 3.11, "b": 17.554, "c": 3.073}}, {"method": "PBE+D3", "program": "our DFT code", "values": {"volume": 10.17, "a": 3.08, "b": 17.344, "c": 3.045}, "vCPU_hours": 0.23, "longest_run": "Our DFT code, PBE+D3 relaxation (8 atoms, 1,056 k-points, 4 steps): 12 s on 16 vCPUs (Intel Xeon)"}, {"method": "rev-vdW-DF2", "program": "VASP 6.6.1", "values": {"volume": 10.35, "a": 3.095, "b": 17.459, "c": 3.064}}, {"method": "revPBE+D3", "program": "our DFT code", "values": {"volume": 10.03, "a": 3.067, "b": 17.254, "c": 3.033}, "vCPU_hours": 0.2, "longest_run": "Our DFT code, revPBE+D3 single point (16 atoms, 192 k-points, spin-polarised, light settings): 14 s on 4 vCPUs (AMD EPYC)"}, {"method": "rVV10", "program": "VASP 6.6.1", "values": {"volume": 10.62, "a": 3.125, "b": 17.6, "c": 3.09}}, {"method": "vdW-DF-cx", "program": "VASP 6.6.1", "values": {"volume": 10.27, "a": 3.086, "b": 17.399, "c": 3.059}}, {"method": "vdW-DF2", "program": "VASP 6.6.1", "values": {"volume": 11.01, "a": 3.165, "b": 17.861, "c": 3.116}}, {"method": "vdW-DF3-opt2", "program": "VASP 6.6.1", "values": {"volume": 10.32, "a": 3.092, "b": 17.445, "c": 3.061}}], "meta-GGAs": [{"method": "LAK", "program": "VASP 6.6.1", "values": {"volume": 10.55, "a": 3.121, "b": 17.532, "c": 3.086}}, {"method": "MS2", "program": "VASP 6.6.1", "values": {"volume": 10.25, "a": 3.088, "b": 17.406, "c": 3.051}}, {"method": "revTPSS", "program": "VASP 6.6.1", "values": {"volume": 10.24, "a": 3.085, "b": 17.373, "c": 3.057}}, {"method": "r²SCAN", "program": "our DFT code", "values": {"volume": 10.33, "a": 3.098, "b": 17.408, "c": 3.065}, "vCPU_hours": 0.26, "longest_run": "Our DFT code, r²SCAN single point (16 atoms, 240 k-points, spin-polarised, light settings): 32 s on 4 vCPUs (AMD EPYC 9R45)"}, {"method": "r²SCAN", "program": "VASP 6.6.1", "values": {"volume": 10.33, "a": 3.096, "b": 17.412, "c": 3.067}}, {"method": "r²SCAN+D3", "program": "our DFT code", "values": {"volume": 10.22, "a": 3.087, "b": 17.345, "c": 3.054}, "vCPU_hours": 0.38, "longest_run": "Our DFT code, r²SCAN+D3 single point (16 atoms, 240 k-points, spin-polarised, light settings): 30 s on 16 vCPUs (Intel Xeon)"}, {"method": "r²SCAN+D4", "program": "our DFT code", "values": {"volume": 10.25, "a": 3.09, "b": 17.354, "c": 3.058}, "vCPU_hours": 0.33, "longest_run": "Our DFT code, r²SCAN+D4 single point (8 atoms, 384 k-points, spin-polarised, light settings): 22 s on 4 vCPUs (AMD EPYC)"}, {"method": "r²SCAN+rVV10", "program": "our DFT code", "values": {"volume": 10.28, "a": 3.093, "b": 17.378, "c": 3.06}, "vCPU_hours": 0.38, "longest_run": "Our DFT code, r²SCAN+rVV10 single point (8 atoms, 384 k-points, spin-polarised, light settings): 23 s on 4 vCPUs (AMD EPYC)"}, {"method": "SCAN", "program": "VASP 6.6.1", "values": {"volume": 10.27, "a": 3.088, "b": 17.417, "c": 3.055}}], "hybrid functionals": [{"method": "B3LYP", "program": "our DFT code", "values": {"volume": 10.48, "a": 3.113, "b": 17.559, "c": 3.069}, "vCPU_hours": 2.5, "longest_run": "Our DFT code, B3LYP single point (8 atoms, 160 k-points, spin-polarised): 3.5 min on 16 vCPUs (AMD EPYC)"}, {"method": "HSE06", "program": "our DFT code", "values": {"volume": 10.13, "a": 3.078, "b": 17.312, "c": 3.043}, "vCPU_hours": 1.2, "longest_run": "Our DFT code, HSE06 relaxation (8 atoms, 160 k-points, 6 steps): 1.8 min on 16 vCPUs (AMD EPYC)"}, {"method": "HSE06+D3", "program": "our DFT code", "values": {"volume": 9.85, "a": 3.049, "b": 17.148, "c": 3.014}, "vCPU_hours": 1.5, "longest_run": "Our DFT code, HSE06+D3 relaxation (8 atoms, 160 k-points, 6 steps): 96 s on 16 vCPUs (AMD EPYC)"}, {"method": "HSEsol", "program": "our DFT code", "values": {"volume": 9.99, "a": 3.063, "b": 17.234, "c": 3.03}, "vCPU_hours": 1.5, "longest_run": "Our DFT code, HSEsol relaxation (8 atoms, 160 k-points, 6 steps): 2.2 min on 16 vCPUs (Intel Xeon)"}, {"method": "PBE0", "program": "our DFT code", "values": {"volume": 10.13, "a": 3.076, "b": 17.321, "c": 3.042}, "vCPU_hours": 4.2, "longest_run": "Our DFT code, PBE0 single point (8 atoms, 160 k-points, spin-polarised): 8.7 min on 16 vCPUs (Intel Xeon)"}, {"method": "r²SCAN0", "program": "our DFT code", "values": {"volume": 10.09, "a": 3.072, "b": 17.286, "c": 3.041}, "vCPU_hours": 2.2, "longest_run": "Our DFT code, r²SCAN0 single point (8 atoms, 160 k-points, spin-polarised): 3.2 min on 16 vCPUs (AMD EPYC)"}, {"method": "r²SCANh", "program": "our DFT code", "values": {"volume": 10.23, "a": 3.09, "b": 17.354, "c": 3.053}, "vCPU_hours": 1.8, "longest_run": "Our DFT code, r²SCANh single point (8 atoms, 160 k-points, spin-polarised): 2.2 min on 16 vCPUs (Intel Xeon)"}]}, "without_a_value": [{"methods": ["PBE+U in our DFT code"], "why": "Our set-up doesn't run it: PBE+U's Hubbard U and elements' energies were fitted to oxides, and don't hold in an alloy."}, {"methods": ["OFR2 in VASP"], "why": "Our set-up doesn't run it."}]}